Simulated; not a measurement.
{"step": "IrCp(CO)2* → IrCp(CO)* + CO*", "covered_by": "O*, 12 in the cell, or 7.4 a nm²", "abbreviations": {"Cp": "cyclopentadienyl, C5H5"}, "face": "Ir(111)", "about": "Part of a network of reactions for the thermal atomic layer deposition of Ir on itself. The slab was cut from the crystal at rev-vdW-DF2's lattice (a = 3.859 Å), and is 11.1 Å thick, with its lowest 67% of atoms held. In rev-vdW-DF2's tests of this slab with Cl, CO and an adatom, a finer k-mesh than the energies' moved an energy of adsorption by up to 0.02 eV (1.0%), a wider cell (where the site was the same) by 0.05 eV (2.3%), and more held layers by 0.06 eV (2.9%), where the percentages are of those energies' mean size.", "method": "Plane-wave PAW DFT in our DFT code. rev-vdW-DF2 made the structures and vibrations, from starts that learned potentials proposed, and r²SCAN+rVV10, optB88-vdW and RPBE are single points on those structures. optB88-vdW is close kin to rev-vdW-DF2, so their agreement shows little. RPBE has no dispersion, so it binds large fragments too weakly, to the slab and to each other. A star marks what is adsorbed. Energies are electronic, with no zero-point energy unless they say so. PET-MAD ran with D3 dispersion. The slab is Ir150, with its lowest 100 atoms held, in a cell of 1.61 nm² by 30 Å, with a dipole correction. Its k-mesh is 2×2 shifted for structures and 3×3 shifted for energies, which are extrapolated from a Gaussian smearing of 0.2 eV. Each energy had a search for lower electronic states. rev-vdW-DF2's also tested for a magnet, and the other methods have spin only where it found one. In a bond or a structure the slab's atoms are marked (s) and the layer's (l), and z is from the slab's highest atom under the layer alone. Atoms count as bonded within 1.22 times the sum of their covalent radii plus 0.1 Å, and hollows of different stacking aren't told apart. Wavenumbers are with the slab held still, so by the reduced mass the stretch of a bond to one of its atoms is too low, by up to about half where that atom is much the lighter. The layer is held still too, so the stretch of a heavy atom's bond to one of its light atoms can be several times too low. The layer's copies are spectators, and whatever the equation names is added to them. Every structure has that same count, which stay whole on the slab but are arranged anew, and its energy is taken against the layer alone, as its own search arranged it, which needn't be the lowest way. What is added can squeeze the spectators into the rest of a small cell, which can cost more than on a wide face at this coverage. Only a metal atom that is added, bare or in a complex, may bond to spectators, and not if one of its ligands is their like. Any other bond to one counts as another species, and so as another step. Whether such a layer would form, or last at a process's temperature, isn't tested here. Each reactant and product is at its lowest found, in a cell of its own with the whole layer. But IrCp(CO)2* was sought by landing the free molecule, so a lower form may lie behind a barrier. A path may pass through such a form, and the values still count from the given one.", "the_layer_alone_in_rev-vdW-DF2": {"copies_by_their_bonds": {"O to 3 Ir": 12}}, "search": "The learned potential PET-MAD began 18 scans and 40 guesses with the bonds half made, tried tops in 64 further arrangements of the spectators, and refined the lowest. DFT tried 2 of its lowest paths, and a lower one may exist. Moves between sites, of the spectators too, are taken to be faster than the step.", "known_errors": ["Against 15 barriers of small molecules on Ru, Rh, Ir and NiAl, derived from measurements (three are those of functionals that match molecular beams, one of them RPBE), the mean absolute error was 0.41 eV (46% of the mean size) in rev-vdW-DF2, 0.50 (55%) in r²SCAN+rVV10, 0.35 (39%) in optB88-vdW and 0.16 (18%) in RPBE. On average rev-vdW-DF2 put the 7 from the gas 0.56 eV (77%) too low, the 5 splittings on the surface 0.29 eV (31%) too low and the 3 recombinations 0.28 eV (22%) too high. In rev-vdW-DF2, 29 differences between them of over 0.2 eV (0.87 on average) were 58% off, and 86% had the right sign. So rev-vdW-DF2 missed our pass mark (0.2 eV and 25%, with differences under 50% off and 85% right in sign). RPBE met it. Trends between faces are barely tested. No measured case had a halogen, a precursor or a large ligand, or was on Mo or a silicide.", "In all 26 whole reactions that were checked against tabulated enthalpies (of metal halides, carbonyls and RuO₄), all four methods put the way from the gaseous precursor to the film too far uphill, by a mean 1.6 to 1.9 eV a molecule (47% to 57% of the mean size). Their spread doesn't show this error, and how it's shared among the steps is unknown.", "That check is of clean faces. Among spectators only two values were checked, water's binding among O on Ru and CO's barrier to burning among O on Rh (with 0.44 of a layer, against the measured 0.5), and the mean absolute error was 0.18 eV (20% of the mean size) in rev-vdW-DF2, 0.33 (37%) in r²SCAN+rVV10, 0.18 (21%) in optB88-vdW and 0.27 (30%) in RPBE. These are too few for a pass.", "A lower arrangement may exist. A fragment that is no step's reactant has seldom had such a start.", "Of 161 random states and tops on covered faces, a search twice as long from another seed found one lower by over 0.1 eV for 29 (18%), by 1.12 eV at most, and only a higher one for 25. It found one for 1 of the 2 that had none.", "In 14 random cases with no spin in the narrower cells, VASP's r²SCAN+rVV10 gave the saddles' heights over their two ends within 0.008 eV of this program's on average (1.0% of their mean size), and 0.04 eV at worst."], "outcome": "The top is a saddle that was converged on DFT's forces, with a negative curvature along its mode. DFT relaxations from its two sides gave the structures before and after it. Those could stop at 0.05 eV/Å, so either may be a shelf and no true minimum.", "top_above_the_reactants_eV": {"covered": {"rev-vdW-DF2": 0.06, "r²SCAN+rVV10": 0.03, "optB88-vdW": 0.04, "RPBE": 0.03, "range": "0.03 eV, of values near zero (0.03 eV without RPBE)"}, "clean": {"rev-vdW-DF2": 0.32, "r²SCAN+rVV10": 0.3, "optB88-vdW": 0.27, "RPBE": -0.06}}, "top_above_the_free_molecule_eV": {"covered": {"rev-vdW-DF2": -2.27, "r²SCAN+rVV10": -2.85, "optB88-vdW": -2.25, "RPBE": -0.23, "range": "2.62 eV, 138% of their mean size (0.60 eV without RPBE)", "signs": "agree"}, "clean": {"rev-vdW-DF2": -3.23, "r²SCAN+rVV10": -3.79, "optB88-vdW": -3.18, "RPBE": -1.43}}, "rise_of_the_top_from_the_clean_face_eV": {"rev-vdW-DF2": 0.97, "r²SCAN+rVV10": 0.93, "optB88-vdW": 0.93, "RPBE": 1.2, "range": "0.27 eV, 27% of their mean size (0.04 eV without RPBE)", "signs": "agree"}, "entrance": "PET-MAD pressed the molecule through the layer onto the slab and lifted it off in several ways, and DFT relaxed only the highest point of the lowest one or two, with the height of its centre held and springs that keep its bonds from stretching far, which can raise it. A point whose layer then moved by over 0.8 Å is passed over, so the easiest way in may be lower. It lay 3.0 Å from the slab, and at -0.48 eV against the free molecule in rev-vdW-DF2. So no clear barrier over the gas was seen, but the potential may hide one further in.", "rates": {"about": "By transition-state theory, at kT/h over the highest in free energy of the top and the two sides, with no tunnelling, diffusion or count of equivalent paths. Where two fragments meet, a constant is per site, and is to be multiplied by both coverages. The adsorbate's atoms vibrate harmonically on a rigid slab, with imaginary modes and those under 50 cm⁻¹ raised to that, which understates the entropy of what is loosely bound. They leave out the layer's own vibrations and the entropy of its arrangements. The products apart have no energy here, so no rise to them is counted.", "°C": [200, 300, 400], "forward": {"rev-vdW-DF2_zero_point_change_to_the_top_eV": 0.01, "rev-vdW-DF2_prefactor_over_the_top_at_300_°C_per_s": "1.9e+12", "log10_rate_constant_per_s": {"rev-vdW-DF2": [11.5, 11.6, 11.7], "r²SCAN+rVV10": [11.9, 12.0, 12.0], "optB88-vdW": [11.7, 11.8, 11.9], "RPBE": [11.8, 11.9, 12.0], "range": [0.4, 0.4, 0.3], "range_without_RPBE": [0.4, 0.4, 0.3]}}, "from_the_gas": {"about": "Of an ideal gas that is trapped at every collision, and then either leaves or takes this step, on 15 sites a nm². It assumes a free way to where the path begins, which may be a ready hole in the layer, so the real chance may be orders of magnitude lower.", "collisions_per_site_and_s_at_10_Pa": [4600.0, 4100.0, 3800.0], "log10_chance_per_collision_if_the_way_in_is_free": {"rev-vdW-DF2": [0.0, 0.0, 0.0], "r²SCAN+rVV10": [0.0, 0.0, 0.0], "optB88-vdW": [0.0, 0.0, 0.0], "RPBE": [-4.9, -5.2, -5.3], "range": [4.9, 5.2, 5.3], "range_without_RPBE": [0.0, 0.0, 0.0]}}}, "in_rev-vdW-DF2": {"apart": {"IrCp(CO)2*": "Ir to 3 Ir; C to 1 Ir (×2)"}, "along_the_path": {"before": {"eV_against_the_top_on_the_structures_mesh": -0.07, "parting_Ir1–C14_Å": 2.11, "bonded": "Ir to 3 Ir; C to 1 Ir (×2)"}, "top": {"eV_against_the_top_on_the_structures_mesh": 0.0, "parting_Ir1–C14_Å": 2.74, "bonded": "Ir to 3 Ir; C to 1 Ir (×2)"}, "after": {"eV_against_the_top_on_the_structures_mesh": -0.41, "parting_Ir1–C14_Å": 3.38, "bonded": "Ir to 3 Ir; C to 1 Ir (×2)"}}, "at_the_top": {"bonds_to_the_slab_Å": {"Ir1–Ir(s)": [2.56, 2.67, 2.95], "C12–Ir(s)": [1.99], "C14–Ir(s)": [1.85]}, "own_bonds_Å": {"Ir1–C2": 2.24, "Ir1–C4": 2.2, "C2–C4": 1.43, "Ir1–C6": 2.19, "C4–C6": 1.45, "Ir1–C8": 2.25, "C6–C8": 1.44, "Ir1–C10": 2.23, "C2–C10": 1.44, "C8–C10": 1.43, "Ir1–C12": 2.05, "C12–O13": 1.18, "C14–O15": 1.16}, "bader_charge_e": 0.3, "bader_charges_e": {"Ir1": 0.43, "C2": -0.07, "C4": -0.07, "C6": -0.07, "C8": -0.07, "C10": -0.07, "C12": 0.82, "O13": -1.07, "C14": 0.94, "O15": -1.09}, "work_function_eV": {"the_layer_alone": 6.26, "with_it": 5.15}, "wavenumbers_cm-1": "6i 46 63 71 98 100 121 135 162 251 321 328 351 387 428 451 473 495 517 553 558 803 809 843 855 885 924 932 983 991 1039 1044 1100 1238 1325 1333 1389 1402 1813 1961 3138 3146 3149 3159 3164", "to_the_nearest_spectators_Å": ["H9–O(l) 2.22", "H7–O(l) 2.62", "C14–O(l) 2.79"], "structure_Å": "Ir1 0.00 0.00 2.15; C2 0.13 0.22 4.37; H3 0.27 1.19 4.84; C4 -1.13 -0.36 4.01; H5 -2.11 0.08 4.15; C6 -0.86 -1.62 3.35; H7 -1.62 -2.30 2.94; C8 0.56 -1.82 3.34; H9 1.07 -2.68 2.91; C10 1.16 -0.67 3.93; H11 2.23 -0.50 4.02; C12 -0.94 1.82 2.01; O13 -1.26 2.62 2.81; C14 2.13 1.73 2.05; O15 2.44 2.07 3.11; Ir(s) 0.46 -0.99 -0.17; Ir(s) -0.93 1.39 0.07; Ir(s) 1.83 1.33 0.26; O(l) 0.45 -4.02 1.25; O(l) -3.55 -1.78 1.25; O(l) 4.49 2.98 1.24"}}, "notes": ["IrCp(CO)2* is bound differently on the clean face (Ir to 3 Ir; C to 1 Ir (×5)), so the two faces' values are of unlike states.", "Where a top lies below the reactants or the products, the barrier is only the rise to the higher of those."], "doubts": ["Some of these results are doubtful; see the notes after them."], "notes_on_the_results": {"doubts": ["IrCp(CO)2* on the clean face has a ring that lies on the slab, and holds its Ir by only one carbon, so it's well on the way to splitting."]}, "run_times": ["a search for a fragment's layers with the learned potential PET-MAD (179 atoms): 2,130 s on 16 vCPUs (AMD EPYC).", "anneals by molecular dynamics, and relaxations with a learned potential, and not DFT (162 atoms): 146 s on one shared H100.", "relaxations with a learned potential, and not DFT (162 atoms): 1 s on one shared H100.", "rev-vdW-DF2 relaxation of a slab in our DFT code, 4 runs (162 atoms): 179 to 242 s each on 16 vCPUs (AMD EPYC).", "a run of our DFT code that needed more memory, 3 runs (162 to 177 atoms): 199 to 470 s each on 16 vCPUs (AMD EPYC, Intel Xeon).", "rev-vdW-DF2 single point on a slab in our DFT code, with a search for lower electronic states, 3 runs (162 to 177 atoms): 720 to 1,369 s each on 32 vCPUs (AMD EPYC, Intel Xeon).", "a search for a fragment's poses with the learned potential PET-MAD (165 atoms): 2,507 s on 16 vCPUs (AMD EPYC).", "a search for a step's saddles with the learned potential PET-MAD, 2 runs (165 to 177 atoms): 1,426 to 3,074 s each on 16 vCPUs (AMD EPYC).", "a search for a fragment's poses among spectators with the learned potential PET-MAD (177 atoms): 2,123 s on 16 vCPUs (Intel Xeon).", "rev-vdW-DF2 search for a saddle and its ends in our DFT code, with the learned potential PET-MAD choosing the steps (177 atoms): 6,852 s on 16 vCPUs (AMD EPYC).", "r²SCAN+rVV10 single point on a slab in our DFT code, with a search for lower electronic states, 2 runs (162 to 177 atoms): 582 to 951 s each on 16 vCPUs (AMD EPYC).", "optB88-vdW single point on a slab in our DFT code, with a search for lower electronic states, 2 runs (162 to 177 atoms): 305 to 315 s each on 16 vCPUs (AMD EPYC).", "RPBE single point on a slab in our DFT code, with a search for lower electronic states, 2 runs (162 to 177 atoms): 204 to 686 s each on 16 vCPUs (Intel Xeon).", "rev-vdW-DF2 single point on a slab in our DFT code, with a search for lower electronic states (162 atoms): 308 s on 16 vCPUs (Intel Xeon).", "rev-vdW-DF2 force constants of an adsorbate by finite differences in our DFT code, 3 runs (177 atoms): 3,291 to 7,162 s each on 16 vCPUs (Intel Xeon)."]}